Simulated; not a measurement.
{"step": "Ge• + H₂ → Ge–H + H", "site": "a dangling bond on Ge, backed by three Ge", "place": "1.5 Å into the Ge from interface 2, Ge(001) under GeO₂", "stack": "GeO₂ on Ge(001)", "series": ["a molecule that passivates one dangling bond and frees an H atom (at H102, a dangling bond on Ge, backed by three Ge) in a stack of GeO₂ on Ge(001), by the molecule", "the step X• + H₂ → X–H + H (X is the site's own atom), at the dangling bonds in a stack of GeO₂ on Ge(001)"], "model": "The clean cell has 193 atoms and is 11.4 × 11.4 Å in the plane. It repeats 18 Å of Ge and 11 Å of amorphous GeO₂, with no vacuum. In the plane the Ge has r²SCAN's lattice constant (a = 5.677 Å). The film is one small, fully bonded network of about 3.6 g/cm³, which stands in for the glass. The channel's atoms with one, two and three bonds to O number 4, 4 and 0 at interface 1, and 1, 4 and 3 at interface 2. The cell is one of 48 networks that were annealed by switching bonds under a model of springs, with six H atoms on chosen sorts of site. The learned potential PET-MAD relaxed the lowest, and r²SCAN chose among eight for a low energy, a clean gap, a small field in the channel and a usual density. The cell was aged until 47 anneals and pushes with PET-MAD proposed nothing that r²SCAN put 0.01 eV lower. r²SCAN then relaxed its atoms and its period. A real interface has many local structures, and this is only one.", "method": "Plane-wave PAW DFT in our DFT code, with waves that fade out about a cutoff of 510 eV and end at 561, the one k-point (¼, ¼, ¼) and 0.01 eV of Gaussian smearing. A model of springs sketched routes for this step, with its possible partners and the sides from which they meet. PET-MAD and another learned potential followed those, and proposed 2 routes. The meta-GGA r²SCAN took a single point at each one's top, and relaxed the ends of each, with all atoms free in a fixed lattice. It ran a climbing-image nudged elastic band of five inner images on 1 of them. The screened hybrid HSE06 then relaxed that route's ends and band again. The values in the double range-separated hybrid HISS and the long-range corrected hybrid LC-ωPBE are single points on HSE06's structures. The values in r²SCAN+rVV10 and the GGA RPBE are single points on r²SCAN's structures. The periodic images of each stage's fitted dipole are removed by this study's own model of layered dielectrics. Every functional's start, top and end were solved with a search for lower electronic states. This is one step at one site of one model, and another mechanism can be lower. The energies have no vibrations, tunnelling or temperature.", "known_errors": "Against 10 measured activation energies of H₂'s reaction with dangling bonds and of the H's loss, with zero-point terms, HSE06 was 0.35 eV off on average (16% of their size). That missed our marks, but beat predicting no change between like cases. The others' mean misses were: HISS 0.36 eV (17%), r²SCAN 0.39 eV (18%). At the Si and Ge of a channel, its barriers counted from H₂ in the gas were on average 0.33 eV too low (21%), and its energies to free an H atom 0.48 eV too high (18%). Some of the measured barriers count from H₂ dissolved in the oxide, which could move that first error by 0.1 eV (6%) either way. Those are all in Si, SiGe, SiC or SiO₂, and no other material's, passivant's or step's energy was checked. In 162 cases drawn at random, a wider search from another seed found a top over 0.1 eV lower in r²SCAN for 11, by up to 1.05 eV (65% of its barrier). In 124 cases, VASP's r²SCAN barrier on the same structures differed by 0.01 eV on average (0.9%). A site alone was relaxed once from the clean stack's structure, with no search for lower forms. ", "notes": ["In HSE06 and r²SCAN the H that is given off ends bonded to Ge3, and not as a free atom.", "In HSE06 the path passes a well of at least 0.20 eV, so it is more than one step, and only one of its tops was climbed.", "In HSE06, HISS and LC-ωPBE the end has spin or a change of bonds elsewhere in the stack. Its energy then depends on this thin cell, so no barrier or reaction energy uses it.", "In r²SCAN, r²SCAN+rVV10 and RPBE the end has a hole in the stack's own bands, or on atoms further from the site. Its energy then may depend on this thin cell, so no barrier or reaction energy uses it."], "conventions": "The reaction energy is the end's less the start's. Each is this route's own local minimum, with the reactants or the products side by side, and their lowest form can lie well under it. Atoms keep their numbers in the clean stack, but for added ones and the site's own H, which follow those, and z runs across the layers. Each near atom is given in one periodic image, so a bond may cross the cell's edge. An IAO charge is an atom's charge in our DFT code's intrinsic atomic orbitals.", "bonds_in_HSE06": {"broken": ["Ge3–Ge11", "H194–H195"], "formed": ["Ge3–H195", "Ge4–H194"]}, "barrier_eV": {"HSE06": 1.35, "HISS": 1.5, "LC-ωPBE": 1.55, "r²SCAN": 1.31, "r²SCAN+rVV10": 1.31, "RPBE": 1.28}, "eV over the neutral dangling bond alone and H₂ in the gas": {"start": {"HSE06": 0.37, "HISS": 0.3, "LC-ωPBE": 0.34, "r²SCAN": 0.3, "r²SCAN+rVV10": 0.2, "RPBE": 0.66}, "top": {"HSE06": 1.72, "HISS": 1.8, "LC-ωPBE": 1.89, "r²SCAN": 1.61, "r²SCAN+rVV10": 1.51, "RPBE": 1.94}}, "eV over the neutral passivated site alone and a free H atom": {"start": {"HSE06": -1.35, "HISS": -1.27, "LC-ωPBE": -1.06, "r²SCAN": -1.54, "r²SCAN+rVV10": -1.61, "RPBE": -1.46}, "top": {"HSE06": 0.0, "HISS": 0.23, "LC-ωPBE": 0.48, "r²SCAN": -0.23, "r²SCAN+rVV10": -0.3, "RPBE": -0.18}}, "reaction_energy_between_the_separated_parts_eV": {"HSE06": 1.72, "HISS": 1.58, "LC-ωPBE": 1.41, "r²SCAN": 1.84, "r²SCAN+rVV10": 1.81, "RPBE": 2.12}, "agreement_of_the_functionals": {"spread_of_the_barrier": "0.27 eV, or 20% of HSE06's barrier"}, "paths": {"HSE06": {"distance_along_it_angstrom": [0.0, 1.01, 2.18, 3.48, 4.55, 5.36, 6.56], "uncorrected_energy_eV": [0.0, 0.03, 0.14, 1.35, 0.56, 0.77, 0.52], "lengths_angstrom": {"Ge3–Ge11": [2.5, 2.49, 2.47, 2.54, 2.52, 2.61, 3.16], "Ge3–H195": [3.4, 3.33, 2.92, 1.88, 1.56, 1.58, 1.55], "Ge4–H194": [2.96, 2.49, 2.27, 1.64, 1.52, 1.52, 1.51], "H194–H195": [0.74, 0.74, 0.75, 1.17, 2.04, 2.25, 2.83]}}, "r²SCAN": {"distance_along_it_angstrom": [0.0, 1.02, 1.56, 2.86, 3.87, 4.69, 5.63], "uncorrected_energy_eV": [0.0, 0.03, 0.03, 0.25, 1.31, 0.68, 0.48], "lengths_angstrom": {"Ge3–Ge11": [2.5, 2.5, 2.49, 2.46, 2.56, 2.73, 3.1], "Ge3–H195": [3.45, 3.38, 3.24, 2.74, 1.86, 1.58, 1.55], "Ge4–H194": [2.99, 2.54, 2.54, 2.18, 1.63, 1.52, 1.51], "H194–H195": [0.74, 0.74, 0.74, 0.75, 1.2, 2.22, 2.82]}}}, "hydrogen's_vibrations_in_r²SCAN": {"moving_atoms_with_all_others_held": ["H194", "H195"], "harmonic_modes_per_cm": {"start": [265, 336, 390, 516, 577, 4394], "top": ["1388i", 402, 619, 814, 925, 1716], "end": [502, 586, 656, 668, 1993, 2230], "H₂ in the gas": [4437]}, "zero_point_energy_to_add_eV": {"barrier": {"H": -0.124, "D": -0.088}, "top_over_H₂_in_the_gas": {"H": 0.0, "D": 0.0}, "reverse_barrier": {"H": -0.134, "D": -0.095}, "reaction_energy": {"H": 0.01, "D": 0.007}}}, "rates": {"about": "Estimates as (kT/h) exp(−barrier/kT), with any zero-point term above, and with no entropy or tunnelling. They are for atoms that already lie as at that end, so the supply of a reactant isn't in them. A barrier under 0.15 eV has none, nor has a path with no top between its ends, or an end that is held or that lies over a dip. The isotope ratio is from the harmonic partition functions of the modes above. An error of 0.1 eV is a factor of 18 at 125 °C, and of 6 at 400 °C.", "forward at 125 °C": {"log10_per_second": {"HSE06": -2.6, "HISS": -4.5, "LC-ωPBE": -5.1, "r²SCAN": -2.1, "r²SCAN+rVV10": -2.1, "RPBE": -1.7}, "spread_in_decades": 3.4, "rate_over_that_with_D_for_every_moving_H": 4.4}, "forward at 400 °C": {"log10_per_second": {"HSE06": 4.0, "HISS": 2.8, "LC-ωPBE": 2.5, "r²SCAN": 4.3, "r²SCAN+rVV10": 4.3, "RPBE": 4.5}, "spread_in_decades": 2.0, "rate_over_that_with_D_for_every_moving_H": 2.8}}, "electrons_in_HSE06": {"gap of Ge, eV": 0.67, "start": {"iao_charges": {"H194": 0.01, "H195": 0.0, "Ge4": 0.12}, "hirshfeld_spins": {"Ge4": 0.45}, "localised orbitals over the valence edge of Ge": [{"eV": -0.51, "spin": "up", "filling": 1.0, "largest_shares": {"Ge4": 0.29, "Ge15": 0.06, "Ge10": 0.05, "Ge3": 0.04}}, {"eV": 0.55, "spin": "down", "filling": 0.0, "largest_shares": {"Ge4": 0.25, "Ge3": 0.07, "Ge15": 0.06, "Ge10": 0.06}}]}, "top": {"iao_charges": {"H194": 0.01, "H195": 0.05, "Ge4": 0.12}, "hirshfeld_spins": {"Ge4": 0.17, "Ge10": 0.17, "H195": 0.13, "Ge128": 0.05}, "localised orbitals over the valence edge of Ge": [{"eV": -0.09, "spin": "up", "filling": 1.0, "largest_shares": {"Ge10": 0.12, "Ge4": 0.11, "H195": 0.1, "Ge11": 0.05}}, {"eV": 0.64, "spin": "down", "filling": 0.0, "largest_shares": {"Ge10": 0.14, "Ge4": 0.12, "H195": 0.11, "Ge18": 0.04}}]}, "end": {"iao_charges": {"H194": -0.04, "H195": -0.03, "Ge4": 0.13}, "hirshfeld_spins": {"Ge11": 0.34, "Ge8": 0.06, "Ge14": 0.06}}}, "ends_in_HSE06": {"start": [{"atom": "H194", "bonds_angstrom": {"H195": 0.744}}, {"atom": "H195", "bonds_angstrom": {"H194": 0.744}}, {"atom": "Ge4", "bonds_angstrom": {"Ge15": 2.489, "Ge10": 2.494, "Ge3": 2.598}, "bond_angles_degrees": [102.4, 108.9, 110.5]}], "end": [{"atom": "H194", "bonds_angstrom": {"Ge4": 1.509}}, {"atom": "H195", "bonds_angstrom": {"Ge3": 1.553}}, {"atom": "Ge4", "bonds_angstrom": {"H194": 1.509, "Ge15": 2.449, "Ge10": 2.455, "Ge3": 2.502}, "bond_angles_degrees": [95.6, 103.6, 103.8, 106.7, 120.8, 123.7]}]}, "near_atoms_in_HSE06_angstrom": {"start": {"H195": [0.06, 1.16, -1.51], "H194": [0.27, 0.44, -1.53], "Ge3": [-1.53, -0.39, 1.07], "Ge4": [0.3, 1.45, 1.26], "O163": [-1.08, -1.07, -2.57], "Ge128": [-2.35, -0.91, -1.35], "O173": [2.37, -0.91, -1.48], "O184": [1.44, -3.01, -0.02], "O171": [0.14, 3.32, -1.11], "Ge12": [-0.64, -2.18, 2.57], "Ge15": [2.17, 0.58, 2.66], "Ge111": [2.9, -2.06, -0.28], "O162": [2.8, 1.92, -1.22], "Ge113": [3.05, 0.51, -2.22], "Ge123": [1.89, 3.43, -1.13], "Ge2": [0.7, -3.81, 1.37], "O132": [2.0, 0.71, -3.59], "Ge11": [-3.37, 0.55, 2.48], "O169": [-2.32, 2.73, -2.2], "Ge20": [0.81, -0.88, 4.08], "Ge109": [-0.88, -0.65, -4.25], "Ge10": [-0.53, 3.37, 2.61], "Ge120": [-1.39, 4.05, -1.58], "O154": [2.28, 4.01, 0.45], "O175": [-0.81, 1.06, -4.58], "Ge19": [-2.06, 2.04, 4.0]}, "top, those over 0.1 Å from the start": {"H195": [0.0, 0.0, 0.0], "H194": [0.67, 0.95, -0.15], "Ge3": [-1.49, -0.5, 1.02], "Ge4": [0.28, 1.45, 1.37], "O163": [-1.06, -0.82, -2.49], "O171": [0.13, 3.23, -1.19], "Ge10": [-0.5, 3.5, 2.64]}, "end, those over 0.1 Å from the start": {"H195": [0.26, -1.12, 0.0], "H194": [0.99, 1.62, 0.03], "Ge3": [-0.99, -0.58, 0.75], "Ge4": [0.35, 1.44, 1.38], "O163": [-1.02, -0.82, -2.57], "O184": [1.55, -3.16, 0.0], "O171": [0.14, 3.31, -1.28], "Ge15": [2.17, 0.52, 2.75], "Ge11": [-3.37, 0.45, 2.55], "O175": [-0.83, 1.13, -4.68]}}, "other_routes_in_r²SCAN": ["Its end relaxed to quite another structure."], "run_times": ["r²SCAN relaxation in our DFT code (193 atoms): 119 s on 16 vCPUs (AMD EPYC).", "r²SCAN single point with a search for lower states in our DFT code, 5 runs (192 to 194 atoms): 159 to 755 s each on 16 vCPUs (AMD EPYC, Intel Xeon).", "sketches of the reaction's routes from a model of springs: 5 s on 2 vCPUs (AMD EPYC).", "searches for saddles and their ends with a learned potential, and not DFT (194 atoms): 19 s on one shared H100.", "r²SCAN single point in our DFT code, 2 runs (194 atoms): 93 to 112 s each on 16 vCPUs (AMD EPYC).", "r²SCAN relaxation of a reaction's end in our DFT code, 5 runs (192 to 194 atoms): 176 to 709 s each on 16 vCPUs (AMD EPYC).", "search of the reaction's routes with the learned potential PET-MAD (194 atoms): 518 s on 16 vCPUs (AMD EPYC).", "r²SCAN elastic band in our DFT code (194 atoms): 1,824 s on 32 vCPUs (Intel Xeon).", "HSE06 relaxation in our DFT code (193 atoms): 317 s on 32 vCPUs (AMD EPYC).", "HSE06 single point with a search for lower states in our DFT code, 5 runs (192 to 194 atoms): 40 to 67 s each on one H200.", "HSE06 relaxation of a reaction's end in our DFT code, 3 runs (192 to 194 atoms): 22 to 30 s each on one H200.", "HSE06 elastic band in our DFT code (194 atoms): 308 s on one H200.", "HISS single point with a search for lower states in our DFT code, 5 runs (192 to 194 atoms): 54 to 103 s each on one H200.", "RPBE single point with a search for lower states in our DFT code, 5 runs (192 to 194 atoms): 150 to 379 s each on 16 vCPUs (AMD EPYC, Intel Xeon).", "r²SCAN+rVV10 single point with a search for lower states in our DFT code, 5 runs (192 to 194 atoms): 241 to 409 s each on 16 vCPUs (AMD EPYC, Intel Xeon).", "LC-ωPBE single point with a search for lower states in our DFT code, 5 runs (192 to 194 atoms): 90 to 178 s each on one H200.", "r²SCAN displacements of hydrogen in our DFT code, 3 runs (194 atoms): 751 to 1,449 s each on 16 vCPUs (AMD EPYC)."]}